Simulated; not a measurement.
{"formula": "La2Co4GaGe3", "space_group": "P-4m2", "property": "altermagnetism and spin splitting", "method": {"name": "r²SCAN", "program": "dft", "known_error": "Its classing of a given order agreed with a second analysis for all 137 antiferromagnets in our tests, so it is as sure as the calculated order and structure."}, "notes": ["The remaining notes are on the crystal's structure and ground state.", "r²SCAN puts the magnetic metals Cr, Fe and Co too low in energy beside many of their compounds, so one that has been made can seem unstable, most of all where that element is among its competing phases.", "r²SCAN can give a metal moments that are too large, or that the real one lacks, and can choose the wrong order."], "caution": "The crystal's structure or ground state is in some doubt; see the notes after the results.", "values": {"is_altermagnet": false, "largest_spin_moment_within_a_sphere_μB": 1.5}, "structure": {"cell": {"a": 4.17, "c": 9.956}, "sites": [["La", "2g", 0, 0.5, 0.252], ["Co", "1a", 0, 0, 0], ["Co", "1b", 0.5, 0.5, 0], ["Co", "2g", 0, 0.5, 0.6278], ["Ga", "1c", 0.5, 0.5, 0.5], ["Ge", "1d", 0, 0, 0.5], ["Ge", "2g", 0, 0.5, 0.8737]], "relaxed_in": "r²SCAN", "starting_structure": "a guess, made by putting other elements into a known structure and scaling its cell"}, "ground_state": {"method": "r²SCAN", "program": "dft", "energy_above_hull_meV_per_atom": 92, "magnetic_order": "antiferromagnetic"}, "notes_on_the_results": {"notes": ["In the calculated order, spins are opposed in half of the Co1–Co2 pairs at 2.95 Å and in half of the Co3–Co3 pairs at 3.89 Å. An element's sites are numbered as they come in the structure. The real crystal's pattern can be another.", "It isn't an altermagnet, since a translation takes one spin's atoms to the other's, which makes the two spins' bands the same at every k-point. None of the orders that were searched is one.", "The remaining notes are on the crystal's structure and ground state.", "In its magnetic order, a distortion strains the crystal by up to 0.4% and shifts atoms by up to 0.05 Å, which is averaged out in the structure that is given."]}}